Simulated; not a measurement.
{"formula": "CuP2Se", "space_group": "Pbca", "property": "point defect", "of": {"defect": "I on Se's site"}, "method": {"name": "DD-RSH-CAM supercell at one k-point, with the atoms held where r²SCAN+rVV10 left them after a search in PBEsol, and corrected for its size", "program": "VASP 6.6.1, with our DFT code for the band gap and the permittivities, and pydefect 0.10.1 for the correction", "known_error": "Seventeen donors' levels were 0.19 eV from measured ones on average, but the six deeper than 0.1 eV were 0.4 off and the worst 1.7."}, "notes": ["Charges from +1 to −1 were calculated, in a supercell of 128 atoms whose images lie 12.9 Å apart. There, at one mean-value k-point, away from Γ, VASP relaxed eleven defect structures with PBEsol, and then, with r²SCAN+rVV10, the best at each charge that the defect held. A relaxation stops, often at its first step in the second functional, once it is predicted to gain under 4 meV more in the first or 8 meV in the second, and that gain is counted. One that runs out of steps may have up to 50 meV left. The size correction (after Kumagai and Oba) uses a static permittivity of 10.3 to 14.8 by axis.", "Only the nearest neighbours are listed, so longer bonds may be left out.", "The remaining notes are on the crystal's structure and ground state.", "r²SCAN+rVV10 puts Cu's and Ag's filled d levels too high, so such a compound's gap is typically 0.6 to 1.1 eV too narrow, and can close."], "caution": "Some of these results are doubtful; see the notes after them.", "structure": {"cell": {"a": 5.596, "b": 6.492, "c": 16.638}, "sites": [["Cu", "8c", 0.1613, 0.0742, 0.1205], ["P", "8c", 0.1975, 0.7161, 0.4072], ["P", "8c", 0.1959, 0.52, 0.996], ["Se", "8c", 0.0095, 0.7447, 0.6807]], "relaxed_in": "r²SCAN+rVV10", "starting_structure": "a calculated one from the Materials Cloud three-dimensional crystals database, as copied in the data set Massive Atomic Diversity"}, "values": {"host_band_gap_eV": 1.51, "stable_charges": [1, 0, -1], "transition_levels": [{"charges": "+1/0", "above_valence_band_eV": 0.69, "below_conduction_band_eV": 0.83}, {"charges": "0/-1", "above_valence_band_eV": null, "below_conduction_band_eV": null}]}, "ground_state": {"method": "r²SCAN+rVV10", "program": "our DFT code", "energy_above_hull_meV_per_atom": 0, "magnetic_order": "none"}, "notes_on_the_results": {"notes": ["VASP then ran DD-RSH-CAM on three of the defect's structures and on the perfect cell, with the atoms held. Those are the states that were stable in r²SCAN or might become so, and the hybrid hasn't tested any other charge. The valence-band top is the perfect cell's highest level, moved by r²SCAN's step from its k-point to the true top, and the gap of 1.5 eV is DD-RSH-CAM's by our DFT code. DD-RSH-CAM's share of exact exchange falls from 100% at short range to 8% at long range, which is the inverse of the crystal's electronic permittivity, and is half way between at 0.4 Å. In our tests DD-RSH-CAM gives Cu₂O its measured gap, but makes those of CuCl, CuBr and CuI 0.5 to 0.8 eV too wide.", "A carrier that is widely spread in r²SCAN isn't shown to be localised in the hybrid. In so small a cell its exchange with itself and the size correction then make its level too deep, so that isn't settled.", "As the Fermi level rises through the gap, the defect's charge goes from +1 to 0, then −1. (+1/0) lies 0.69 eV above the valence-band top and 0.83 eV below the conduction-band bottom. (0/−1) isn't settled, and came out 1.07 eV above the valence-band top and 0.45 eV below the conduction-band bottom.", "Counting from the valence-band top, the study from r²SCAN+rVV10's energies, in HSE06's gap of 1.5 eV, has (+1/0) at 0.61 eV; (0/−1) at 1.29 eV. That puts (+1/0) 0.85 eV and (0/−1) 0.18 eV below HSE06's conduction-band bottom.", "At a charge of +1, it has 2 Cu at 2.57 to 2.70 Å and 1 P at 2.70 Å, where Se had 1 P at 2.29 Å and 2 Cu at 2.40 to 2.45 Å, and lies 0.3 Å off the site. At a charge of 0, with one unpaired electron and 63% of the atoms' spin on one I and one P, it has 2 Cu at 2.54 to 2.64 Å and 1 P at 2.97 Å, where Se had 1 P at 2.29 Å and 2 Cu at 2.40 to 2.45 Å, and lies 0.4 Å off the site. At a charge of −1, it has 2 Cu at 2.55 to 2.61 Å, where Se had 1 P at 2.29 Å and 2 Cu at 2.40 to 2.45 Å (of which 1 P is now 3.16 Å away), and lies 0.6 Å off the site.", "At a charge of −1 at least one starting structure didn't settle, or rearranged the whole cell, and is left out."]}, "run_times": {"this_property": ["Our DFT code, r²SCAN DFPT permittivity and Born charges with their ground state (32 atoms, 40 k-points, further k-points of its own for the field's response): 2.6 min on 16 vCPUs (AMD EPYC).", "Our DFT code, RPA@r²SCAN dielectric matrix at one q-point with its ground state (32 atoms, 2 k-points, 2,522 empty bands, 100 eV screening cutoff): 2.7 min on 16 vCPUs (AMD EPYC).", "Our DFT code, DD-RSH-CAM single point (32 atoms, 30 k-points): 6.1 min on 32 vCPUs (AMD EPYC).", "Our DFT code, DD-RSH-CAM's screened stand-in single point with band energies (32 atoms, 30 k-points, bands at 4 k-points): 1.8 h on 32 vCPUs (AMD EPYC).", "Our DFT code, r²SCAN single point (32 atoms, 18 k-points): 38 s on 4 vCPUs (Intel Xeon).", "Our DFT code, r²SCAN single point (32 atoms, 72 k-points): 14 s on 16 vCPUs (AMD EPYC).", "Our DFT code, r²SCAN single point with band energies, 3 runs (32 atoms, 40 k-points): from 19 s (bands at 23 k-points) to 37 s (bands at 79 k-points) on 16 vCPUs (AMD EPYC), summing to 80 s.", "Our DFT code, HSE06 single point with band energies (32 atoms, 30 k-points, bands at 4 k-points): 69 min on 32 vCPUs (AMD EPYC).", "Our DFT code, r²SCAN single point with band energies (32 atoms, 36 k-points, bands at 4 k-points): 17 s on 16 vCPUs (AMD EPYC).", "Our DFT code, r²SCAN DFPT Γ-point phonons, permittivity and Born charges with their ground state (32 atoms, 40 k-points, further k-points of its own for the field's response): 4.0 min on 16 vCPUs (AMD EPYC).", "pydefect, finite-size charge corrections, 12 runs: 2 to 4 s each on 4 vCPUs, summing to 34 s.", "Its runs, timed or not, include those on the perfect crystal, and the semilocal search for the defect's structures."]}}